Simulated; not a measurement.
{"formula": "Sc11Nb3O24", "space_group": "P1", "property": "elastic stiffness", "method": {"name": "r²SCAN, from the stresses under strains of about 1% with the atoms relaxed, at 0 K", "program": "dft", "known_error": "In our tests of r²SCAN on semiconductors and insulators without moments, the bulk modulus was typically 6% from the measured one (167 crystals), and the shear modulus 4%, mostly too high (57)."}, "notes": ["The constants are the independent ones, in Voigt's notation, with x along a and y in the plane of a and b.", "The first three moduli are a polycrystal's, as Hill's means of Reuss's and Voigt's bounds, and they give the sound speeds and the Debye temperature. The hydrostatic bulk modulus is a single crystal's, in the limit of zero pressure. The minimum conductivity is Cahill's estimate of what vibrations alone would carry in the same solid fully disordered, at high temperature, and isn't the crystal's.", "An elastically stable crystal can still have unstable vibrations.", "The remaining notes are on the crystal's structure and ground state.", "In a wide-gap oxide of Ti, V, Nb, Ta, Mo or W, the gap in r²SCAN is typically 0 to 15% below the measured edge of absorption, by our tests."], "values": {"bulk_modulus_GPa": 182, "shear_modulus_GPa": 81.3, "young_modulus_GPa": 212, "poisson_ratio": 0.31, "elastically_stable": true, "elastic_constants_GPa": {"C11": 341, "C12": 107, "C13": 115, "C22": 333, "C23": 106, "C33": 311, "C44": 59.8, "C55": 75.7, "C66": 76.8, "C14": 1.8, "C15": -12.5, "C16": 8.0, "C24": -4.3, "C25": -1.4, "C26": 11.2, "C34": -7.5, "C35": 22.3, "C36": -7.0, "C45": 9.7, "C46": 9.8, "C56": 16.2}, "density_g_per_cm3": 4.45, "hydrostatic_bulk_modulus_GPa": 182, "bulk_modulus_bounds_GPa": [182, 183], "shear_modulus_bounds_GPa": [76.3, 86.2], "universal_anisotropy_index": 0.65, "bulk_over_shear_modulus": 2.24, "young_moduli_along_x_y_z_GPa": [275, 278, 242], "linear_compressibilities_along_x_y_z_per_TPa": [1.67, 1.84, 1.99], "longitudinal_sound_speed_km_per_s": 8.08, "transverse_sound_speed_km_per_s": 4.27, "mean_sound_speed_km_per_s": 4.78, "debye_temperature_K": 632, "minimum_lattice_thermal_conductivity_W_per_m_K": 1.8}, "structure": {"cell": {"a": 7.866, "b": 7.887, "c": 7.921, "alpha": 71.33, "beta": 72.25, "gamma": 72.31}, "sites": [["Sc", "1a", 0, 0, 0], ["Sc", "1a", 0.02, 0.7955, 0.6767], ["Sc", "1a", 0.1776, 0.3567, 0.8835], ["Sc", "1a", 0.2123, 0.1602, 0.5556], ["Sc", "1a", 0.3159, 0.971, 0.2177], ["Sc", "1a", 0.4994, 0.4954, 0.4864], ["Sc", "1a", 0.5347, 0.2833, 0.176], ["Sc", "1a", 0.6789, 0.8613, 0.3817], ["Sc", "1a", 0.7099, 0.6495, 0.0634], ["Sc", "1a", 0.8231, 0.4649, 0.7112], ["Sc", "1a", 0.8914, 0.1789, 0.3511], ["Nb", "1a", 0.0995, 0.5815, 0.2858], ["Nb", "1a", 0.3928, 0.6759, 0.8419], ["Nb", "1a", 0.6062, 0.0791, 0.7762], ["O", "1a", 0.0194, 0.2416, 0.7842], ["O", "1a", 0.0208, 0.3498, 0.4033], ["O", "1a", 0.0982, 0.1642, 0.1095], ["O", "1a", 0.1123, 0.9897, 0.4583], ["O", "1a", 0.1904, 0.8041, 0.1544], ["O", "1a", 0.2032, 0.8935, 0.7818], ["O", "1a", 0.2502, 0.5063, 0.0333], ["O", "1a", 0.2794, 0.5882, 0.6887], ["O", "1a", 0.3298, 0.4332, 0.3643], ["O", "1a", 0.3787, 0.2137, 0.6912], ["O", "1a", 0.4371, 0.0641, 0.3713], ["O", "1a", 0.4749, 0.1511, 0.0073], ["O", "1a", 0.52, 0.7443, 0.285], ["O", "1a", 0.5157, 0.8382, 0.8952], ["O", "1a", 0.588, 0.6626, 0.6169], ["O", "1a", 0.6056, 0.4887, 0.9466], ["O", "1a", 0.6918, 0.3027, 0.6441], ["O", "1a", 0.6911, 0.4024, 0.2686], ["O", "1a", 0.742, 0.9841, 0.5552], ["O", "1a", 0.7774, 0.0793, 0.1919], ["O", "1a", 0.8303, 0.9384, 0.8685], ["O", "1a", 0.8809, 0.7072, 0.1903], ["O", "1a", 0.9333, 0.5636, 0.8676], ["O", "1a", 0.9698, 0.6586, 0.5079]], "relaxed_in": "r²SCAN", "starting_structure": "a calculated one from the Materials Project"}, "ground_state": {"method": "r²SCAN", "program": "dft", "energy_above_hull_meV_per_atom": 8, "magnetic_order": "none"}, "run_times": {"this_property": ["r²SCAN relaxation in a fixed cell for the elastic constants, 10 runs (38 atoms, 60 k-points): from 44 s (1 step) to 2.5 min (5 steps) on 16 vCPUs, summing to 17 min.", "r²SCAN relaxation in a fixed cell for the elastic constants, 3 runs (38 atoms, 60 k-points): from 6 s (5 steps) to 6 s (6 steps) on one H100 GPU, summing to 18 s.", "Together these used 4.5 vCPU-hours and 18 s of an H100."]}}